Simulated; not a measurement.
{"formula": "SrGa4O7", "space_group": "C2/c", "property": "Seebeck coefficient against doping and temperature", "of": {"carriers": "electrons"}, "method": {"name": "Boltzmann equation at a constant relaxation time, on r²SCAN's bands with spin–orbit coupling", "program": "The DFT code and BoltzTraP2 26.3.1"}, "notes": ["BoltzTraP2 interpolated the bands from 197 k-points that symmetry leaves distinct, and misses further points near the edges by about 1 meV.", "Each mass is that of one parabolic band with as many electrons and the same conductivity or Seebeck coefficient.", "The values without an axis are for grains of all orientations side by side. In so low a symmetry the axes are the conductivity's principal ones, which are found anew at each doping and temperature.", "While one sign of carrier conducts, the coefficient depends on how the relaxation time changes with energy, and not on its length. The second set of values has scattering in proportion to the density of states, which in doped crystals missed measurements by more, nearly always falling short, and sometimes had the wrong sign.", "The highest power factor is sought among the dopings of 10¹⁷ to 10²¹ per cm³ that give the coefficient the carriers' own sign, and leave the Fermi level within 0.5 eV of the gap.", "Doping only moves the Fermi level in the static crystal's bands, which is crude at 10²¹ per cm³. Phonon drag and polarons are left out, and whether the crystal can be so doped or so heated isn't calculated.", "The remaining notes are on the crystal's structure and ground state.", "The gap in r²SCAN is typically 20 to 30% too narrow, by our tests."], "caution": "Some of these results are doubtful; see the notes after them.", "structure": {"cell": {"a": 13.488, "b": 9.215, "c": 5.713, "beta": 105.82}, "sites": [["Sr", "4e", 0, 0.1867, 0.25], ["Ga", "8f", 0.1195, 0.4396, 0.7596], ["Ga", "8f", 0.1684, 0.0881, 0.797], ["O", "4e", 0, 0.4651, 0.25], ["O", "8f", 0.1162, 0.0455, 0.0528], ["O", "8f", 0.1205, 0.2576, 0.6466], ["O", "8f", 0.1887, 0.4375, 0.0947]], "relaxed_in": "r²SCAN", "starting_structure": "a measured one from the Crystallography Open Database"}, "values": {"net_doping_per_cm3": [1e+18, 1e+19, 1e+20, 1e+21], "seebeck_coefficient_microvolt_per_K": {"300 K": [-366, -179, -52, null], "600 K": [-456, -262, -99, null], "900 K": [-510, -314, -137, null]}, "seebeck_coefficient_with_scattering_by_density_of_states_microvolt_per_K": {"300 K": [-316, -138, -31, null], "600 K": [-406, -215, -65, null], "900 K": [-459, -264, -95, null]}, "seebeck_coefficient_by_axis_microvolt_per_K": {"best conducting": {"300 K": [-366, -179, -52, null], "600 K": [-456, -262, -98, null], "900 K": [-509, -313, -136, null]}, "second": {"300 K": [-366, -179, -52, null], "600 K": [-456, -262, -99, null], "900 K": [-510, -314, -137, null]}, "third": {"300 K": [-366, -179, -53, null], "600 K": [-456, -262, -99, null], "900 K": [-510, -314, -138, null]}}, "conductivity_over_relaxation_time_1e18_per_ohm_m_s": {"300 K": [0.075, 0.74, 6.9, null], "600 K": [0.072, 0.72, 6.8, null], "900 K": [0.07, 0.7, 6.7, null]}, "conductivity_over_relaxation_time_by_axis_1e18_per_ohm_m_s": {"best conducting": {"300 K": [0.077, 0.77, 7.2, null], "600 K": [0.075, 0.74, 7.0, null], "900 K": [0.072, 0.72, 6.9, null]}, "second": {"300 K": [0.074, 0.73, 6.8, null], "600 K": [0.071, 0.71, 6.7, null], "900 K": [0.069, 0.69, 6.6, null]}, "third": {"300 K": [0.073, 0.72, 6.8, null], "600 K": [0.071, 0.7, 6.7, null], "900 K": [0.069, 0.68, 6.6, null]}}, "fermi_level_above_the_conduction_band_bottom_eV": {"300 K": [-0.04, 0.03, 0.2, null], "600 K": [-0.14, -0.02, 0.19, null], "900 K": [-0.27, -0.08, 0.17, null]}, "conductivity_mass_in_electron_masses": {"300 K": [0.38, 0.38, 0.41, null], "600 K": [0.39, 0.39, 0.41, null], "900 K": [0.4, 0.4, 0.42, null]}, "seebeck_mass_in_electron_masses": {"300 K": [0.37, 0.37, 0.38, null], "600 K": [0.37, 0.37, 0.38, null], "900 K": [0.38, 0.38, 0.39, null]}, "highest_power_factor_over_relaxation_time_1e10_W_per_m_K2_s": {"300 K": 2.5, "600 K": 7.0, "900 K": 13}, "doping_at_that_power_factor_per_cm3": {"300 K": 2e+19, "600 K": 5e+19, "900 K": 1e+20}, "seebeck_coefficient_at_that_power_factor_microvolt_per_K": {"300 K": -131, "600 K": -136, "900 K": -134}, "gap_of_these_bands_eV": 3.21}, "ground_state": {"method": "r²SCAN", "program": "dft", "energy_above_hull_meV_per_atom": 4, "magnetic_order": "none"}, "notes_on_the_results": {"notes": ["The bands have a gap of 3.21 eV, against a gap of 3.21 eV without spin–orbit coupling.", "Within 0.3 eV of their bottom, the conduction bands have minima at Γ (one valley).", "A null Seebeck coefficient at one doping is where the Fermi level would lie over 0.5 eV beyond the gap, which wasn't calculated."], "on_the_method": {"known_error": "In our only tests with gaps over 1 eV in r²SCAN, on three oxides and TiCoSb, whose gaps reach 2.2 eV, it fell short of all 14 measured coefficients, typically by a third."}}, "run_times": {"this_property": ["r²SCAN+SOC single point with band energies, 3 runs (24 atoms, 32 k-points): from 33 s (bands at 42 k-points) to 92 s (bands at 145 k-points) on 16 vCPUs (AMD EPYC), summing to 2.7 min.", "BoltzTraP2, band interpolation and Boltzmann transport (24 atoms, 15 bands, 197 irreducible k-points): 6 s on 4 vCPUs (AMD EPYC).", "BoltzTraP2, band interpolation and search for valleys (24 atoms, 15 bands, 197 irreducible k-points): 2 s on 4 vCPUs (AMD EPYC).", "Together these used 44 vCPU-minutes."]}}